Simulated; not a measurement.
{"formula": "Ba2InBiAs", "space_group": "P2_1/m", "property": "Bader charges", "method": {"name": "r²SCAN+rVV10, with Bader's analysis of the density", "program": "our DFT code", "known_error": "In our tests on over 100 crystals, our DFT code's and VASP's mean charges of an element differed by 0.01 e in the median, and by about 0.3 e at most, in perchlorates, where our DFT code's match a calculation with all the electrons."}, "notes": ["A Bader charge is not an oxidation state: in a salt it's usually smaller, and in an alloy it also counts how the atoms share the space.", "Our own script averages the atoms' charges, and gives any maximum of the density on a bond between two like atoms of a non-metal or metalloid to those atoms.", "Electrons between the atoms, as in an electride, count as an atom's unless the density has a maximum there.", "The values leave out spin–orbit coupling."], "caution": "The crystal's structure or ground state is in some doubt; see the notes after the results.", "values": {"mean_charges_e": {"Ba": 1.3, "In": -0.06, "Bi": -1.04, "As": -1.49}, "mean_basin_volumes_Å3": {"Ba": 31.7, "In": 32.8, "Bi": 55.5, "As": 40.7}}, "structure": {"cell": {"a": 8.068, "b": 4.745, "c": 10.542, "beta": 107.56}, "sites": [["Ba", "2e", 0.208, 0.25, 0.3965], ["Ba", "2e", 0.2295, 0.25, 0.9791], ["In", "2e", 0.5049, 0.25, 0.7752], ["Bi", "2e", 0.7142, 0.25, 0.3158], ["As", "2e", 0.8357, 0.25, 0.8159]], "relaxed_in": "r²SCAN+rVV10", "starting_structure": "a calculated one from the Alexandria database"}, "ground_state": {"method": "r²SCAN+rVV10", "program": "our DFT code", "energy_above_hull_meV_per_atom": 99, "magnetic_order": "ferromagnetic", "kind_of_order_is_decided_in_this_method": false}, "notes_on_the_results": {"notes": ["The remaining notes are on the crystal's structure and ground state.", "The magnetic order is undecided, since no order with opposed spins was tried. DFT often gives a metal weak moments that the real one lacks, so this one's may not be real.", "Spin–orbit coupling takes the ground state's density of states at the Fermi level from 0.44 to 0.55 per eV per atom."]}, "run_times": {"this_property": ["Our DFT code, r²SCAN+rVV10 single point with Bader charges (10 atoms, 240 k-points, spin-polarised): 82 s on 16 vCPUs (AMD EPYC)."]}}